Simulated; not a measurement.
{"material": "Fm-3m LaS(100) on P6₃/mmc Ta₃AlC₂(0001)", "family": "joints between two conductors", "design": {"substrate": "Ta3AlC2", "film": "LaS", "fit": 1}, "method": "One abrupt interface between two stoichiometric slabs in vacuum, at 0 K, with the film strained to the substrate. Indices are on the axes of each space group's standard setting. Each crystal was relaxed beforehand in r²SCAN+rVV10 in VASP. The learned potential PET-MAD ranked its faces and endings, and with D3 chose the arrangement, and but for magnetic metals and some other magnets set the film's thinning and inner displacements and each slab's far face, which DFT holds as they are. r²SCAN+rVV10 in our DFT code (PAW, 480 eV, dipole correction) relaxed up to 6 Å on each side of the interface, and the same atoms of each slab alone, for up to three pairs of endings. The values are those of the pair with the highest work of separation less the cost of its two cuts, which is the potential's less what the bare slabs gain in DFT.", "check_against_measurements": {"summary": "The works were compared with published values for 30 pairs. The 6 pairs of solid elements, whose values rest on estimated surface energies, were 0.27 J/m² off (root mean square), but the 24 of a metal on a carbide, nitride or boride, mostly measured as liquid drops and then raised by 28% (the median by which the solid metals' calculated surface energies exceed their liquids' measured surface tensions), were 1.3 J/m² too high on average, and their differences hardly beat predicting none (1.15 against 1.26 J/m²). The work functions of 41 faces, nearly all of elements, were 0.31 eV off, and 0.11 eV too low on average. Works between other compounds, and the distance, are unchecked. About a fifth of the library was added after this comparison: most of its magnets, ordered alloys and semimetals, every crystal of over 24 atoms, and those with Pr, Nd or a noble gas.", "properties": {"work of separation": {"bar": "missed, with an error in a change of 1.18 J/m², against a bar of 0.45 and 1.44 for predicting no change", "least_change_taken_as_resolved": "1.45 J/m²"}, "contact potential": {"bar": "missed, with an error in a change of 0.41 eV, against a bar of 0.30 and 0.82 for predicting no change", "least_change_taken_as_resolved": "0.45 eV"}}}, "warnings": ["Nothing tests how far the two crystals would react in time, or whether this interface could be grown. Other faces, endings or oxygen contents can give very different values."], "substrate": {"formula": "Ta3AlC2", "space_group": "P6_3/mmc", "lattice_lengths_A": [3.081, 3.081, 19.154], "face": "(0001)", "cells_in_the_ending": 1, "outer_planes_before_relaxing": "Ta, C at 1.3 Å, Ta at 2.6 Å", "on_the_relaxed_bare_face": "each element's outermost atom lies at a depth of 0.0 Å for Ta, 1.2 Å for C and 7.3 Å for Al", "bare_work_function_eV": 5.09}, "film": {"formula": "LaS", "space_group": "Fm-3m", "lattice_lengths_A": [5.866, 5.866, 5.866], "face": "(100)", "cells_in_the_ending": 1, "outer_planes_before_relaxing": "LaS, LaS at 2.9 Å", "on_the_relaxed_bare_face": "each element's outermost atom lies at a depth of 0.0 Å for S and 0.2 Å for La", "note": "The lattice lengths are the unstrained crystal's, and the bare levels the strained film's.", "bare_work_function_eV": 2.02}, "fit": "7 cells of LaS(100) on 15 of Ta₃AlC₂(0001), with [01-3] along [1-210], in 123.3 Å² and 236 atoms; the film is strained by +3.2% and −0.7% in the plane and −0.3% along its normal", "values": {"work_of_separation_J_per_m2": 2.07, "shortest_distance_across_A": 2.63, "contact_potential_eV": -3.07}, "standard_errors": {}, "definitions": {"work_of_separation_J_per_m2": "The energy to part the interface into two relaxed slabs, with the film still strained.", "shortest_distance_across_A": "The shortest distance between an atom of the substrate and one of the film.", "contact_potential_eV": "The film's work function less the substrate's, on the bare faces that join."}, "search": ["the learned potential PET-MAD, with D3's dispersion, relaxed 32 placings of 2 pairs of endings, and has a work of separation of 2.17 J/m² for this one", "Ta₃AlC₂ ends, before relaxing and in one cell of its face, in Ta, C at 1.3 Å, Ta at 2.6 Å", "LaS ends, before relaxing and in one cell of its face, in LaS, LaS at 2.9 Å"], "other_endings": ["in the same DFT with Ta₃AlC₂ ending in Al, Ta at 2.2 Å, which ranks 0.69 J/m² behind: contact potential −2.18 eV and work of separation 1.44 J/m², with a bare work function of 4.20 eV for Ta₃AlC₂ and La–Al nearest across (its joined cell's furthest atom, of Al, moved 0.37 Å)"], "bonding": "shortest distance across 2.63 Å (S–Ta, the film's atom first); contacts within 1.17 times their covalent radii and 0.7 Å of both atoms' shortest: S–Ta 9.7 per nm² at 2.63–3.14 Å, La–Ta 8.1 per nm² at 2.90–3.29 Å", "structure": {"cell_A": [[-4.622, -8.005, 0.0], [10.785, -8.005, 0.0], [0.0, 0.0, 43.2]], "symbols": "Al Ta C Ta C Ta Al Ta C Ta C Ta Al Ta C Ta C Ta Al Ta C Ta C Ta Al Ta C Ta C Ta Al Ta C Ta C Ta Al Ta C Ta C Ta Al Ta C Ta C Ta Al Ta C Ta C Ta Al Ta C Ta C Ta Al Ta C Ta C Ta Al Ta C Ta C Ta Al Ta C Ta C Ta Al Ta C Ta C Ta Al Ta C Ta C Ta Al Ta C Ta C Ta Al Ta C Ta C Ta Al Ta C Ta C Ta Al Ta C Ta C Ta Al Ta C Ta C Ta Al Ta C Ta C Ta Al Ta C Ta C Ta Al Ta C Ta C Ta Al Ta C Ta C Ta Al Ta C Ta C Ta Al Ta C Ta C Ta Al Ta C Ta C Ta Al Ta C Ta C Ta Al Ta C Ta C Ta Al Ta C Ta C Ta La S La S La S La S La S La S La S La S La S La S La S La S La S La S La S La S La S La S La S La S La S La S La S La S La S La S La S La S", "substrate_atoms": 180, "positions_from_the_learned_potential_A": [[0.0, -10.68, 7.36], [-0.0, -8.89, 9.56], [1.54, -9.78, 10.8], [-0.0, -10.67, 12.12], [-0.0, -8.89, 13.42], [1.54, -9.78, 14.69], [-0.0, -10.67, 16.9], [1.54, -9.78, 19.12], [0.01, -8.89, 20.37], [-0.02, -10.68, 21.65], [1.59, -9.74, 22.93], [0.03, -8.89, 24.06], [-1.54, -8.01, 7.36], [-1.54, -6.23, 9.56], [-0.0, -7.12, 10.8], [-1.54, -8.01, 12.12], [-1.54, -6.23, 13.42], [-0.0, -7.12, 14.69], [-1.54, -8.01, 16.9], [-0.0, -7.12, 19.12], [-1.53, -6.22, 20.37], [-1.56, -8.0, 21.67], [-0.01, -7.09, 22.96], [-1.52, -6.22, 24.31], [-3.08, -5.34, 7.36], [7.7, -11.56, 9.56], [-1.54, -4.45, 10.8], [7.7, -13.34, 12.12], [7.7, -11.56, 13.42], [-1.54, -4.45, 14.69], [7.7, -13.34, 16.9], [-1.54, -4.45, 19.12], [7.71, -11.57, 20.37], [-3.09, -5.36, 21.67], [-1.54, -4.47, 22.96], [7.68, -11.57, 24.07], [4.62, -13.35, 7.36], [4.62, -11.56, 9.56], [6.16, -12.45, 10.8], [4.62, -13.34, 12.12], [4.62, -11.56, 13.42], [6.16, -12.45, 14.69], [4.62, -13.34, 16.9], [6.16, -12.45, 19.12], [4.62, -11.59, 20.36], [4.62, -13.37, 21.72], [6.14, -12.48, 23.0], [4.65, -11.6, 24.39], [3.08, -10.68, 7.36], [3.08, -8.89, 9.56], [4.62, -9.78, 10.8], [3.08, -10.67, 12.12], [3.08, -8.89, 13.42], [4.62, -9.78, 14.69], [3.08, -10.67, 16.9], [4.62, -9.78, 19.12], [3.08, -8.9, 20.36], [3.13, -10.67, 21.68], [4.58, -9.81, 22.99], [3.07, -8.86, 24.39], [1.54, -8.01, 7.36], [1.54, -6.23, 9.56], [3.08, -7.12, 10.8], [1.54, -8.01, 12.12], [1.54, -6.23, 13.42], [3.08, -7.12, 14.69], [1.54, -8.01, 16.9], [3.08, -7.12, 19.12], [1.55, -6.21, 20.36], [1.58, -7.97, 21.68], [3.1, -7.1, 23.06], [1.51, -6.19, 24.22], [0.0, -5.34, 7.36], [-0.0, -3.56, 9.56], [1.54, -4.45, 10.8], [-0.0, -5.34, 12.12], [-0.0, -3.56, 13.42], [1.54, -4.45, 14.69], [-0.0, -5.34, 16.9], [1.54, -4.45, 19.12], [0.01, -3.55, 20.36], [0.02, -5.32, 21.67], [1.57, -4.42, 23.05], [-0.02, -3.58, 24.22], [-1.54, -2.67, 7.36], [9.24, -8.89, 9.56], [-0.0, -1.78, 10.8], [9.24, -10.67, 12.12], [9.24, -8.89, 13.42], [-0.0, -1.78, 14.69], [9.24, -10.67, 16.9], [-0.0, -1.78, 19.12], [9.25, -8.9, 20.36], [-1.51, -2.66, 21.68], [-0.01, -1.77, 23.03], [9.18, -8.94, 24.35], [6.16, -10.68, 7.36], [6.16, -8.89, 9.56], [7.7, -9.78, 10.8], [6.16, -10.67, 12.12], [6.16, -8.89, 13.42], [7.7, -9.78, 14.69], [6.16, -10.67, 16.9], [7.7, -9.78, 19.12], [6.16, -8.89, 20.38], [6.14, -10.7, 21.65], [7.72, -9.79, 22.93], [6.13, -8.95, 24.02], [4.62, -8.01, 7.36], [4.62, -6.23, 9.56], [6.16, -7.12, 10.8], [4.62, -8.01, 12.12], [4.62, -6.23, 13.42], [6.16, -7.12, 14.69], [4.62, -8.01, 16.9], [6.16, -7.12, 19.12], [4.62, -6.22, 20.37], [4.58, -7.99, 21.69], [6.16, -7.13, 22.96], [4.7, -6.22, 24.28], [3.08, -5.34, 7.36], [3.08, -3.56, 9.56], [4.62, -4.45, 10.8], [3.08, -5.34, 12.12], [3.08, -3.56, 13.42], [4.62, -4.45, 14.69], [3.08, -5.34, 16.9], [4.62, -4.45, 19.12], [3.07, -3.56, 20.37], [3.09, -5.33, 21.73], [4.61, -4.45, 23.0], [3.18, -3.48, 24.38], [1.54, -2.67, 7.36], [-3.08, -8.89, 9.56], [-1.54, -9.78, 10.8], [1.54, -2.67, 12.12], [-3.08, -8.89, 13.42], [-1.54, -9.78, 14.69], [1.54, -2.67, 16.9], [-1.54, -9.78, 19.12], [-3.09, -8.9, 20.37], [1.55, -2.67, 21.72], [-1.55, -9.78, 22.99], [-3.07, -8.87, 24.23], [0.0, -0.01, 7.36], [6.16, -14.23, 9.56], [-3.08, -7.12, 10.8], [0.0, 0.0, 12.12], [6.16, -14.23, 13.42], [-3.08, -7.12, 14.69], [0.0, 0.0, 16.9], [-3.08, -7.12, 19.12], [6.16, -14.24, 20.37], [10.76, -8.02, 21.7], [-3.07, -7.12, 22.98], [6.19, -14.28, 24.23], [7.7, -8.01, 7.36], [7.7, -6.23, 9.56], [9.24, -7.12, 10.8], [7.7, -8.01, 12.12], [7.7, -6.23, 13.42], [9.24, -7.12, 14.69], [7.7, -8.01, 16.9], [9.24, -7.12, 19.12], [7.7, -6.23, 20.37], [7.73, -7.99, 21.68], [9.23, -7.14, 23.05], [7.64, -6.22, 24.27], [6.16, -5.34, 7.36], [1.54, -11.56, 9.56], [3.08, -12.45, 10.8], [6.16, -5.34, 12.12], [1.54, -11.56, 13.42], [3.08, -12.45, 14.69], [6.16, -5.34, 16.9], [3.08, -12.45, 19.12], [1.54, -11.57, 20.37], [6.16, -5.35, 21.67], [3.12, -12.47, 22.99], [1.57, -11.52, 24.02], [6.16, -6.21, 35.59], [2.09, -11.36, 35.84], [2.09, -11.36, 32.81], [6.16, -6.21, 32.8], [6.16, -6.21, 29.87], [2.07, -11.38, 29.87], [1.98, -11.41, 26.89], [6.17, -6.21, 26.67], [8.58, -9.64, 35.59], [9.13, -6.78, 35.84], [9.13, -6.78, 32.81], [8.58, -9.64, 32.8], [8.63, -9.61, 29.88], [4.52, -14.76, 29.95], [4.58, -14.62, 27.05], [8.73, -9.44, 26.98], [5.06, -11.93, 35.59], [5.61, -9.07, 35.84], [5.61, -9.07, 32.81], [5.06, -11.93, 32.8], [5.08, -11.91, 29.9], [5.62, -9.05, 29.87], [5.71, -9.02, 26.92], [4.97, -11.77, 27.03], [0.22, -5.07, 35.59], [0.77, -2.21, 35.84], [0.77, -2.21, 32.81], [0.22, -5.07, 32.8], [0.19, -5.09, 29.89], [0.77, -2.21, 29.93], [0.77, -2.23, 27.02], [0.11, -5.2, 26.29], [-3.3, -7.36, 35.59], [8.03, -12.5, 35.84], [8.03, -12.5, 32.81], [-3.31, -7.35, 32.8], [-3.28, -7.33, 29.89], [8.04, -12.48, 29.86], [8.01, -12.36, 26.93], [-3.22, -7.25, 26.32], [2.64, -8.5, 35.59], [3.19, -5.64, 35.84], [3.19, -5.64, 32.81], [2.64, -8.5, 32.8], [2.62, -8.52, 29.9], [3.17, -5.67, 29.94], [3.11, -5.8, 27.03], [2.72, -8.65, 27.02], [3.74, -2.78, 35.59], [-0.33, -7.93, 35.84], [-0.33, -7.93, 32.81], [3.74, -2.78, 32.8], [3.7, -2.81, 29.89], [-0.35, -7.95, 29.86], [-0.33, -8.09, 26.93], [3.59, -2.98, 27.0]], "relaxed_positions_A": [[0.0, -10.68, 7.36], [-0.0, -8.89, 9.56], [1.54, -9.78, 10.8], [0.0, -10.67, 12.12], [0.0, -8.89, 13.42], [1.54, -9.78, 14.69], [0.0, -10.67, 16.9], [1.54, -9.78, 19.12], [0.01, -8.89, 20.38], [0.0, -10.67, 21.67], [1.59, -9.76, 22.97], [0.03, -8.89, 24.13], [-1.54, -8.01, 7.36], [-1.54, -6.23, 9.56], [-0.0, -7.12, 10.8], [-1.54, -8.01, 12.12], [-1.54, -6.23, 13.42], [0.0, -7.12, 14.69], [-1.54, -8.01, 16.9], [0.0, -7.12, 19.12], [-1.53, -6.22, 20.38], [-1.54, -8.0, 21.69], [0.01, -7.09, 22.97], [-1.49, -6.2, 24.25], [-3.08, -5.34, 7.36], [7.7, -11.56, 9.56], [-1.54, -4.45, 10.8], [7.7, -13.34, 12.12], [7.7, -11.56, 13.42], [-1.54, -4.45, 14.69], [7.7, -13.34, 16.9], [-1.54, -4.45, 19.12], [7.71, -11.57, 20.38], [-3.08, -5.35, 21.69], [-1.52, -4.47, 22.97], [7.7, -11.56, 24.14], [4.62, -13.35, 7.36], [4.62, -11.56, 9.56], [6.16, -12.45, 10.8], [4.62, -13.34, 12.12], [4.62, -11.56, 13.42], [6.16, -12.45, 14.69], [4.62, -13.34, 16.9], [6.16, -12.45, 19.12], [4.63, -11.58, 20.38], [4.63, -13.35, 21.73], [6.15, -12.48, 23.01], [4.67, -11.6, 24.38], [3.08, -10.68, 7.36], [3.08, -8.89, 9.56], [4.62, -9.78, 10.8], [3.08, -10.67, 12.12], [3.08, -8.89, 13.42], [4.62, -9.78, 14.69], [3.08, -10.67, 16.9], [4.62, -9.78, 19.12], [3.09, -8.9, 20.38], [3.11, -10.67, 21.7], [4.59, -9.81, 23.02], [3.07, -8.86, 24.38], [1.54, -8.01, 7.36], [1.54, -6.23, 9.56], [3.08, -7.12, 10.8], [1.54, -8.01, 12.12], [1.54, -6.23, 13.42], [3.08, -7.12, 14.69], [1.54, -8.01, 16.9], [3.08, -7.12, 19.12], [1.56, -6.22, 20.37], [1.57, -8.0, 21.68], [3.1, -7.11, 23.04], [1.53, -6.21, 24.24], [0.0, -5.34, 7.36], [-0.0, -3.56, 9.56], [1.54, -4.45, 10.8], [0.0, -5.34, 12.12], [0.0, -3.56, 13.42], [1.54, -4.45, 14.69], [0.0, -5.34, 16.9], [1.54, -4.45, 19.12], [0.01, -3.55, 20.37], [0.01, -5.33, 21.66], [1.58, -4.42, 23.05], [-0.0, -3.58, 24.22], [-1.54, -2.67, 7.36], [9.24, -8.89, 9.56], [-0.0, -1.78, 10.8], [9.24, -10.67, 12.12], [9.24, -8.89, 13.42], [0.0, -1.78, 14.69], [9.24, -10.67, 16.9], [0.0, -1.78, 19.12], [9.25, -8.89, 20.38], [-1.53, -2.66, 21.69], [0.0, -1.77, 23.02], [9.21, -8.94, 24.33], [6.16, -10.68, 7.36], [6.16, -8.89, 9.56], [7.7, -9.78, 10.8], [6.16, -10.67, 12.12], [6.16, -8.89, 13.42], [7.7, -9.78, 14.69], [6.16, -10.67, 16.9], [7.7, -9.78, 19.12], [6.17, -8.9, 20.38], [6.16, -10.69, 21.67], [7.72, -9.79, 22.97], [6.15, -8.93, 24.11], [4.62, -8.01, 7.36], [4.62, -6.23, 9.56], [6.16, -7.12, 10.8], [4.62, -8.01, 12.12], [4.62, -6.23, 13.42], [6.16, -7.12, 14.69], [4.62, -8.01, 16.9], [6.16, -7.12, 19.12], [4.62, -6.23, 20.38], [4.62, -8.0, 21.7], [6.16, -7.11, 22.99], [4.68, -6.22, 24.28], [3.08, -5.34, 7.36], [3.08, -3.56, 9.56], [4.62, -4.45, 10.8], [3.08, -5.34, 12.12], [3.08, -3.56, 13.42], [4.62, -4.45, 14.69], [3.08, -5.34, 16.9], [4.62, -4.45, 19.12], [3.08, -3.56, 20.38], [3.1, -5.32, 21.74], [4.61, -4.45, 23.0], [3.17, -3.48, 24.35], [1.54, -2.67, 7.36], [-3.08, -8.89, 9.56], [-1.54, -9.78, 10.8], [1.54, -2.67, 12.12], [-3.08, -8.89, 13.42], [-1.54, -9.78, 14.69], [1.54, -2.67, 16.9], [-1.54, -9.78, 19.12], [-3.08, -8.89, 20.38], [1.55, -2.67, 21.72], [-1.54, -9.78, 22.99], [-3.07, -8.86, 24.25], [0.0, -0.01, 7.36], [6.16, -14.23, 9.56], [-3.08, -7.12, 10.8], [0.0, 0.0, 12.12], [6.16, -14.23, 13.42], [-3.08, -7.12, 14.69], [0.0, 0.0, 16.9], [-3.08, -7.12, 19.12], [6.16, -14.24, 20.38], [10.78, -8.01, 21.72], [-3.06, -7.11, 23.0], [6.21, -14.28, 24.27], [7.7, -8.01, 7.36], [7.7, -6.23, 9.56], [9.24, -7.12, 10.8], [7.7, -8.01, 12.12], [7.7, -6.23, 13.42], [9.24, -7.12, 14.69], [7.7, -8.01, 16.9], [9.24, -7.12, 19.12], [7.71, -6.22, 20.38], [7.71, -8.01, 21.7], [9.24, -7.13, 23.05], [7.66, -6.24, 24.27], [6.16, -5.34, 7.36], [1.54, -11.56, 9.56], [3.08, -12.45, 10.8], [6.16, -5.34, 12.12], [1.54, -11.56, 13.42], [3.08, -12.45, 14.69], [6.16, -5.34, 16.9], [3.08, -12.45, 19.12], [1.55, -11.57, 20.38], [6.17, -5.35, 21.69], [3.12, -12.46, 23.02], [1.56, -11.53, 24.11], [6.14, -6.24, 35.64], [2.07, -11.38, 35.89], [2.08, -11.38, 32.86], [6.14, -6.24, 32.85], [6.15, -6.23, 29.93], [2.06, -11.39, 29.91], [1.99, -11.39, 26.98], [6.15, -6.23, 26.73], [8.57, -9.67, 35.64], [9.12, -6.81, 35.89], [9.12, -6.81, 32.86], [8.57, -9.67, 32.85], [8.6, -9.66, 29.94], [4.5, -14.81, 29.98], [4.57, -14.68, 27.09], [8.72, -9.5, 27.06], [5.04, -11.96, 35.64], [5.59, -9.1, 35.89], [5.6, -9.1, 32.86], [5.04, -11.95, 32.85], [5.05, -11.94, 29.95], [5.62, -9.09, 29.91], [5.7, -9.06, 26.98], [4.94, -11.81, 27.08], [0.2, -5.09, 35.64], [0.75, -2.23, 35.89], [0.76, -2.24, 32.86], [0.2, -5.09, 32.85], [0.19, -5.11, 29.94], [0.75, -2.23, 29.98], [0.76, -2.26, 27.06], [0.09, -5.22, 26.27], [-3.32, -7.38, 35.64], [8.02, -12.53, 35.89], [8.02, -12.53, 32.86], [-3.32, -7.38, 32.85], [-3.31, -7.36, 29.88], [8.02, -12.5, 29.92], [7.98, -12.48, 26.97], [-3.33, -7.37, 26.52], [2.62, -8.52, 35.64], [3.17, -5.66, 35.89], [3.18, -5.67, 32.86], [2.62, -8.52, 32.85], [2.63, -8.54, 29.95], [3.17, -5.69, 29.98], [3.11, -5.77, 27.07], [2.75, -8.64, 27.08], [3.72, -2.81, 35.64], [-0.35, -7.95, 35.89], [-0.34, -7.95, 32.86], [3.72, -2.81, 32.85], [3.69, -2.82, 29.95], [-0.34, -7.98, 29.92], [-0.36, -8.05, 26.96], [3.6, -2.97, 27.07]], "largest_force_eV_per_A": 0.06}, "run_times": ["structure search with the learned potential PET-MAD and D3 (236 atoms): 168 s on 16 vCPUs (Intel Xeon).", "r²SCAN+rVV10 relaxation of a slab in our DFT code, 5 runs (56 to 236 atoms): 69 to 1,898 s each on 16 vCPUs (Intel Xeon).", "r²SCAN+rVV10 single point of a slab in our DFT code, 4 runs (180 to 236 atoms): 164 to 1,071 s each on 60 vCPUs (AMD EPYC, Intel Xeon).", "r²SCAN+rVV10 single point of a slab in our DFT code (56 atoms): 72 s on 16 vCPUs (Intel Xeon)."]}